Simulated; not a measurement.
{"material": "amorphous SiO₂/largely crystalline HfO₂ with an oxide layer of 75% P and 25% Dy", "family": "dipole layers between amorphous silica and largely crystalline hafnia", "design": {"dopant": "Dy", "codopant": "P", "share": 75}, "added_cations_1e14_per_cm2": {"Dy": 1.81, "P": 5.44}, "method": "Learned potentials made this structure. NEP89 quenched the two films, and PET-MAD relaxed them, and then, with every mass set to 25 u, melted the middle of the stack at 5000 K, held it at 3200 K for 4.5 ps, cooled it to 1400 K in 9 ps and then to 100 K, and relaxed it. r²SCAN in our DFT code at 500 eV (PAW, Γ point, dipole correction) then relaxed it for up to 12 steps, towards 0.12 eV/Å. Atoms tagged 0 stayed where the potentials put them, and those tagged 2 moved as one body. The undoped stacks' and crystalline oxides' values were calculated beforehand in our DFT code, with the same PAW files. A threshold shift is the vacuum step of a blank, which is the same stack with a layer of HfO₂, less this stack's. The learned potential is poor for open 4f shells, so it melted Y in place of Dy, and only the DFT relaxation tells the two apart. There Dy is trivalent, with its 4f electrons held in the core, so their levels are left out of the gap. In trials with P alone, no chain of bonds joined the silica to the hafnia in 3 of 16 cells. The shift of such a cell is that of two separate faces with the oxide between them, and not of a bonded gate stack.", "check_against_measurements": "This method missed its check: for six elements, differences between mean shifts were 0.32 V off, where 0.25 was allowed and predicting no change gives 0.44. That supports a large change's direction, and not its size. The other quantities are unchecked. Measured with Dy alone, in other stacks: about −0.25 V from a 1 nm cap, of which an unknown share reached the interface (Van Elshocht et al., Journal of Vacuum Science and Technology B 27, 209, 2009). No measured shift was compared for P.", "limits": "There is no silicon channel, gate metal or fixed charge, and the layer was put at the interface by hand. The potentials have no explicit long-range electrostatics. PET-MAD's energies favour large dipoles more than r²SCAN's do, so it probably exaggerates differences between layers. The slab's free faces can set its gap. The melt's height is fixed by an assumed volume for each oxide, which the added thickness mostly repeats.", "note": "This is one small glass. Its step scatters from glass to glass by 0.6 to 1.2 V, depending on the layer, so only the mean of many is a prediction. A state's shares are as our DFT code divides it among the atoms, and another division would give other shares.", "caution": "Some of these results are doubtful; see the notes after them.", "zero_of_the_shifts": "The blank only adds HfO₂ to HfO₂, which should shift nothing, yet its vacuum step lies 0.26 ± 0.05 V from that of the stack with no layer, for an unknown cause. So the zero of these shifts is unsure by about that much, and those from the blank were mostly more negative than the measured ones.", "threshold_shift_of_all_cells_V": {"mean": -0.463, "standard_error": 0.103, "cells": 126, "mean_from_the_stack_with_no_layer": -0.189}, "r2SCAN": {"vacuum_step_hafnia_less_silica_eV": -0.511, "slab_gap_eV": 4.154, "highest_filled_state_shares": {"O": 0.95, "Si": 0.0, "Hf": 0.05, "P": 0.0, "Dy": 0.0}, "lowest_empty_state_shares": {"O": 0.43, "Si": 0.0, "Hf": 0.56, "P": 0.01, "Dy": 0.0}, "threshold_shift_V": -1.111, "largest_force_left_eV_per_angstrom": 0.519, "dopants": {"Dy": {"effective_coordination_number": 5.15, "oxygen_bond_angstrom": 2.236, "share_of_its_oxygens_on_Si": 0.0, "share_of_its_oxygens_on_Hf": 0.67}, "P": {"effective_coordination_number": 3.95, "oxygen_bond_angstrom": 1.536, "share_of_its_oxygens_on_Si": 0.12, "share_of_its_oxygens_on_Hf": 0.71}}, "Si_O_Si_bridges": 46, "oxygens_on_one_Si": 4, "O_O_bonds": 0}, "structure_from_the_learned_potentials": {"cell_angstrom": [10.5, 10.5, 30.0], "elements": "O Si O Si O O O Si Si Si Si O O O O O O O Si O O O O O O O O Si Si O O O Si Si Si Si O O O O O Si O Si Si O O Si O O O Si Si Si O O Si O O O O O O O O O O Si Si O O Si O O O O Hf O Hf O Hf O O O O O O O Hf O O O O Hf O Hf Hf Hf Hf Hf O O O O O O O O Hf Hf O O O O O O O O Hf Hf O O Hf O Hf O O Hf O Hf O Hf O O Hf O Hf O Hf Hf O Hf O O O O O O O P O O Dy O O O P O O P P Dy O P P O O O O O", "tags": "11100011011101111000110011011101001011001111000111100000000100000100000112211211111112122112122122112222121111211122211212222222211211212212112211111111111111111111111111", "positions_angstrom": [[8.307, 5.594, 12.278], [4.554, 3.788, 12.872], [6.266, 2.493, 9.887], [8.991, 2.382, 6.375], [5.299, 9.043, 7.274], [9.316, 6.219, 5.289], [3.785, 1.926, 10.442], [7.791, 0.366, 11.572], [4.609, 7.704, 7.857], [1.674, 3.883, 11.438], [5.303, 1.768, 11.036], [1.996, 0.228, 10.568], [9.418, 9.768, 7.637], [8.284, 0.992, 12.99], [6.888, 5.557, 9.554], [6.505, 4.95, 16.181], [4.278, 5.225, 9.646], [3.86, 3.095, 8.163], [1.38, 1.75, 6.734], [6.755, 5.609, 5.282], [3.039, 4.107, 12.349], [4.879, 7.659, 9.429], [10.026, 8.776, 5.288], [5.055, 3.831, 6.023], [0.429, 1.15, 14.855], [8.414, 1.14, 10.238], [8.08, 2.36, 7.729], [5.495, 6.266, 10.02], [9.759, 5.888, 11.557], [10.148, 7.418, 11.959], [10.437, 7.407, 7.487], [6.16, 0.407, 11.375], [5.292, 5.45, 5.955], [2.692, 6.386, 6.306], [2.805, 1.058, 9.44], [8.342, 5.941, 8.915], [5.928, 6.844, 11.502], [9.537, 5.625, 9.949], [0.071, 2.704, 6.648], [8.96, 0.892, 5.671], [2.002, 4.117, 9.845], [1.359, 0.817, 11.929], [0.511, 4.925, 11.936], [9.928, 8.933, 11.407], [9.948, 10.167, 6.138], [8.339, 5.241, 7.474], [8.464, 3.611, 5.456], [7.401, 1.626, 9.042], [8.358, 9.333, 11.532], [0.214, 10.168, 12.173], [4.979, 2.269, 12.566], [4.161, 2.634, 6.64], [5.199, 0.071, 7.789], [8.218, 5.172, 5.855], [0.951, 0.298, 6.136], [2.693, 2.35, 5.969], [10.4, 7.28, 5.856], [2.547, 5.174, 7.399], [3.906, 0.121, 8.768], [10.355, 8.811, 9.842], [8.208, 7.57, 8.756], [5.4, 6.366, 7.322], [3.919, 6.022, 5.272], [6.625, 0.3, 8.497], [1.715, 1.569, 8.298], [1.016, 2.391, 11.648], [4.995, 1.237, 6.663], [9.597, 8.398, 8.487], [3.162, 4.442, 8.727], [3.12, 7.67, 7.2], [1.366, 6.71, 5.454], [6.707, 5.8, 12.459], [5.351, 2.503, 20.87], [1.74, 9.688, 24.724], [1.741, 6.19, 24.728], [10.033, 2.62, 20.999], [3.074, 4.297, 20.728], [1.738, 2.687, 24.724], [3.948, 0.785, 16.981], [0.056, 6.374, 21.136], [3.733, 0.905, 20.616], [2.872, 6.277, 20.781], [5.089, 0.702, 18.964], [2.571, 2.381, 21.075], [7.251, 9.945, 15.168], [4.145, 4.44, 22.714], [9.219, 5.202, 18.72], [9.394, 4.446, 22.713], [2.891, 7.938, 24.3], [7.256, 9.817, 17.673], [10.476, 9.797, 20.997], [9.398, 7.938, 22.715], [9.957, 0.641, 18.691], [2.887, 0.938, 24.297], [6.666, 0.94, 22.911], [3.7, 8.001, 20.592], [0.305, 9.688, 23.195], [5.556, 6.19, 23.199], [2.762, 7.011, 16.602], [9.189, 7.872, 20.603], [9.391, 0.944, 22.712], [1.42, 4.44, 22.91], [9.431, 9.692, 24.663], [9.429, 2.692, 24.664], [7.904, 9.693, 20.552], [9.433, 6.19, 24.67], [5.099, 9.677, 16.445], [2.399, 8.209, 18.125], [1.086, 9.553, 18.767], [9.967, 4.613, 20.368], [6.67, 4.441, 22.908], [2.47, 0.949, 18.324], [2.565, 9.682, 20.383], [4.887, 8.122, 19.042], [4.141, 0.939, 22.714], [6.992, 6.189, 24.727], [4.182, 9.691, 24.672], [8.042, 5.893, 21.047], [5.721, 2.912, 18.901], [8.137, 0.94, 24.296], [2.066, 5.326, 16.964], [4.182, 6.187, 24.668], [8.141, 7.939, 24.298], [1.425, 7.939, 22.908], [2.887, 4.437, 24.298], [6.989, 2.692, 24.725], [6.672, 7.938, 22.91], [5.552, 2.691, 23.198], [6.991, 9.688, 24.725], [9.209, 0.812, 20.653], [6.76, 7.776, 16.373], [5.553, 9.688, 23.199], [3.919, 3.816, 18.983], [10.202, 8.168, 19.024], [0.302, 2.69, 23.195], [5.572, 6.351, 20.998], [8.139, 4.44, 24.298], [1.416, 0.939, 22.908], [9.01, 0.348, 14.717], [0.304, 6.191, 23.198], [5.072, 2.381, 17.085], [6.231, 9.48, 19.384], [4.147, 7.945, 22.717], [4.179, 2.689, 24.667], [8.023, 2.08, 18.858], [5.819, 4.489, 12.129], [6.381, 6.159, 14.022], [4.476, 6.413, 15.646], [2.654, 10.354, 15.508], [9.211, 1.778, 17.856], [2.302, 0.927, 13.292], [7.332, 7.347, 19.337], [8.076, 6.222, 17.264], [4.747, 4.264, 14.442], [9.864, 9.042, 14.568], [9.679, 7.198, 16.238], [5.535, 5.445, 15.147], [2.59, 2.217, 15.627], [1.333, 4.288, 19.707], [6.815, 6.067, 20.149], [0.056, 8.338, 15.765], [1.889, 3.39, 17.761], [10.217, 2.886, 17.677], [1.955, 1.033, 14.843], [6.597, 9.272, 16.379], [0.296, 9.448, 16.799], [8.689, 1.337, 16.495], [1.418, 7.74, 15.319], [6.549, 4.921, 19.161], [5.135, 9.711, 21.135]]}, "structure_after_r2SCAN": {"cell_angstrom": [10.5, 10.5, 30.0], "elements": "O Si O Si O O O Si Si Si Si O O O O O O O Si O O O O O O O O Si Si O O O Si Si Si Si O O O O O Si O Si Si O O Si O O O Si Si Si O O Si O O O O O O O O O O Si Si O O Si O O O O Hf O Hf O Hf O O O O O O O Hf O O O O Hf O Hf Hf Hf Hf Hf O O O O O O O O Hf Hf O O O O O O O O Hf Hf O O Hf O Hf O O Hf O Hf O Hf O O Hf O Hf O Hf Hf O Hf O O O O O O O P O O Dy O O O P O O P P Dy O P P O O O O O", "tags": "11100011011101111000110011011101001011001111000111100000000100000100000112211211111112122112122122112222121111211122211212222222211211212212112211111111111111111111111111", "positions_angstrom": [[8.205, 5.512, 12.3], [4.45, 3.684, 12.817], [6.229, 2.47, 9.877], [8.991, 2.382, 6.375], [5.299, 9.043, 7.274], [9.316, 6.219, 5.289], [3.73, 1.914, 10.424], [7.682, 0.243, 11.496], [4.609, 7.704, 7.857], [1.58, 3.826, 11.371], [5.253, 1.713, 10.998], [1.957, 0.155, 10.519], [9.418, 9.768, 7.637], [8.1, 0.782, 12.962], [6.872, 5.568, 9.53], [6.251, 4.796, 16.17], [4.262, 5.229, 9.641], [3.86, 3.095, 8.163], [1.38, 1.75, 6.734], [6.755, 5.609, 5.282], [2.934, 3.978, 12.292], [4.873, 7.658, 9.428], [10.026, 8.776, 5.288], [5.055, 3.831, 6.023], [0.068, 0.985, 14.729], [8.37, 1.101, 10.245], [8.08, 2.36, 7.729], [5.484, 6.261, 10.02], [9.662, 5.8, 11.58], [10.056, 7.336, 11.933], [10.437, 7.407, 7.487], [6.061, 0.311, 11.262], [5.292, 5.45, 5.955], [2.692, 6.386, 6.306], [2.778, 1.024, 9.432], [8.342, 5.941, 8.915], [5.894, 6.804, 11.511], [9.493, 5.562, 9.962], [0.071, 2.704, 6.648], [8.96, 0.892, 5.671], [1.961, 4.13, 9.804], [1.204, 0.766, 11.804], [0.418, 4.834, 11.939], [9.836, 8.84, 11.365], [9.948, 10.167, 6.138], [8.339, 5.241, 7.474], [8.464, 3.611, 5.456], [7.388, 1.627, 9.042], [8.252, 9.213, 11.399], [0.068, 10.128, 12.066], [4.943, 2.177, 12.535], [4.161, 2.634, 6.64], [5.199, 0.071, 7.789], [8.218, 5.172, 5.855], [0.951, 0.298, 6.136], [2.693, 2.35, 5.969], [10.4, 7.28, 5.856], [2.547, 5.174, 7.399], [3.906, 0.121, 8.768], [10.371, 8.746, 9.835], [8.208, 7.57, 8.756], [5.4, 6.366, 7.322], [3.919, 6.022, 5.272], [6.625, 0.3, 8.497], [1.715, 1.569, 8.298], [0.902, 2.332, 11.464], [4.995, 1.237, 6.663], [9.597, 8.398, 8.487], [3.162, 4.442, 8.727], [3.12, 7.67, 7.2], [1.366, 6.71, 5.454], [6.592, 5.714, 12.479], [4.519, 1.96, 20.664], [0.806, 9.12, 24.418], [0.808, 5.622, 24.422], [9.224, 2.037, 20.747], [2.306, 3.765, 20.48], [0.805, 2.119, 24.418], [3.463, 0.421, 16.807], [-0.863, 5.83, 20.818], [2.861, 0.411, 20.238], [1.993, 5.736, 20.608], [4.453, 0.192, 18.728], [1.734, 1.879, 20.801], [6.973, 9.588, 15.015], [3.212, 3.872, 22.408], [8.331, 4.726, 18.568], [8.461, 3.877, 22.407], [1.957, 7.37, 23.994], [6.676, 9.572, 17.565], [9.539, 9.164, 20.664], [8.465, 7.37, 22.409], [9.294, 0.202, 18.519], [1.954, 0.37, 23.991], [5.732, 0.372, 22.605], [2.73, 7.456, 20.19], [-0.629, 9.12, 22.889], [4.622, 5.621, 22.893], [2.554, 6.714, 16.837], [8.231, 7.281, 20.349], [8.458, 0.376, 22.406], [0.486, 3.872, 22.604], [8.498, 9.124, 24.357], [8.496, 2.124, 24.358], [6.982, 9.152, 20.277], [8.499, 5.622, 24.364], [4.69, 9.386, 16.134], [1.437, 7.492, 18.377], [0.144, 8.953, 18.724], [9.243, 4.015, 20.059], [5.736, 3.873, 22.602], [1.974, 0.565, 18.176], [1.651, 9.23, 20.236], [3.903, 7.546, 18.451], [3.208, 0.371, 22.408], [6.059, 5.621, 24.421], [3.249, 9.122, 24.366], [7.054, 5.515, 20.906], [5.067, 2.424, 18.745], [7.203, 0.372, 23.99], [1.872, 4.996, 16.921], [3.249, 5.619, 24.362], [7.208, 7.371, 23.992], [0.491, 7.371, 22.602], [1.954, 3.869, 23.992], [6.055, 2.124, 24.419], [5.739, 7.37, 22.604], [4.618, 2.123, 22.892], [6.057, 9.12, 24.419], [8.288, 0.272, 20.373], [6.386, 7.529, 16.271], [4.619, 9.12, 22.893], [3.204, 3.259, 18.765], [9.101, 7.62, 18.616], [-0.631, 2.122, 22.889], [4.6, 5.89, 20.63], [7.206, 3.872, 23.992], [0.483, 0.371, 22.602], [8.751, -0.01, 14.635], [-0.629, 5.622, 22.892], [4.637, 1.964, 16.887], [5.384, 8.854, 19.038], [3.214, 7.377, 22.411], [3.245, 2.121, 24.361], [7.367, 1.622, 18.682], [5.69, 4.43, 12.069], [6.169, 6.034, 14.02], [4.17, 6.202, 15.606], [2.185, 10.08, 15.312], [8.611, 1.394, 17.725], [2.048, 0.894, 13.212], [6.41, 6.826, 19.05], [7.885, 6.154, 17.105], [4.584, 4.107, 14.383], [9.814, 8.782, 14.341], [9.472, 6.797, 15.809], [5.297, 5.305, 15.136], [2.213, 1.96, 15.563], [0.596, 3.829, 19.418], [5.913, 5.578, 19.904], [-0.138, 7.994, 15.571], [1.321, 3.02, 17.497], [9.593, 2.529, 17.678], [1.582, 0.833, 14.715], [6.198, 9.017, 16.205], [-0.214, 9.078, 16.665], [8.217, 1.012, 16.314], [1.304, 7.506, 15.43], [5.741, 4.334, 19.064], [4.25, 9.027, 20.723]]}, "notes_on_the_results": {"known_limit": "Where our DFT code holds a lanthanide's 4f shell in the core, it uses pslibrary's PAW files with an added f projector. That projector was set by agreement with VASP, so a repeat in VASP isn't wholly independent. "}, "run_times": ["melt and quench of 2 cells with the learned potential PET-MAD, 64 runs (170 atoms): 3,767 to 6,128 s each on 4 vCPUs (AMD EPYC).", "r²SCAN relaxation in our DFT code, 128 runs (170 atoms): 126 to 942 s each on 16 vCPUs (AMD EPYC, Intel Xeon).", "HSE06 single point in our DFT code, 4 runs (170 atoms): 458 to 932 s each on 16 vCPUs (AMD EPYC, Intel Xeon)."]}